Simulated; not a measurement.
{"formula": "PbCu2(SeO3)3", "space_group": "P-1", "property": "electric field gradients and quadrupole couplings", "method": {"name": "r²SCAN+U (U = 3 eV on Cu)", "program": "dft", "known_error": "In our tests on 74 crystals, none a known magnet or with a U, 83 quadrupole couplings lay typically 10% from the measured ones, but small ones can be far off, and in four salts with nearly degenerate d orbitals Fe's Mössbauer splittings were mostly 1.6 to 3 times too large."}, "notes": ["The gradients are for atoms at rest. Vzz is the tensor's principal value of largest size. A coupling is the size of eQVzz/h, for the isotope's tabulated quadrupole moment Q (Stone, IAEA, INDC(NDS)-0833, 2021). A site's number counts its element's sites in the structure's order.", "Spin–orbit coupling is left out, which can move the gradients at and beside Pb. In our tests it moved some heavy elements' by next to nothing, and Bi's in Bi₂Se₃ by over half.", "We haven't compared a gradient at Pb1 and Pb2 with measurement, so the known error doesn't cover it.", "The gradients are those of the magnetic state, whose order, uneven filling of the orbitals or slight distortion can give a site a gradient or an asymmetry that the structure's symmetry forbids. Where it makes a site's atoms differ, the largest is given. An NQR line leaves out the hyperfine field of that order, which would split it.", "The remaining notes are on the crystal's structure and ground state.", "In our tests on ten oxides and oxychlorides of divalent Cu, the gap in r²SCAN with a U missed measured ones by 0.4 eV on average, and was from 1.0 too narrow to 0.4 too wide.", "r²SCAN+U can choose the wrong magnetic order, or give one to a crystal that really has none.", "Where Cu is beyond divalent, the gap and the moments can be false: r²SCAN with a U gave both to LaCuO₃, whose films are paramagnetic metals (Wang et al., arXiv:2504.07369, 2025)."], "caution": "The crystal's structure or ground state is in some doubt; see the notes after the results.", "values": {"sites": {"Pb1": {"Vzz_1e21_V_per_m2": -4.73, "asymmetry": 0.44}, "Pb2": {"Vzz_1e21_V_per_m2": 10.3, "asymmetry": 0.73}, "Cu1": {"Vzz_1e21_V_per_m2": -13.8, "asymmetry": 0.15, "Vzz_axis": "at 85° to its shortest bond (to O)", "isotope": "63Cu", "quadrupole_coupling_size_MHz": 73.6, "highest_NQR_line_MHz": 36.9}, "Cu2": {"Vzz_1e21_V_per_m2": -17.1, "asymmetry": 0.08, "Vzz_axis": "at 88° to its shortest bond (to O)", "isotope": "63Cu", "quadrupole_coupling_size_MHz": 90.7, "highest_NQR_line_MHz": 45.4}, "Cu3": {"Vzz_1e21_V_per_m2": -14.2, "asymmetry": 0.3, "Vzz_axis": "at 78° to its shortest bond (to O)", "isotope": "63Cu", "quadrupole_coupling_size_MHz": 75.5, "highest_NQR_line_MHz": 38.3}, "Cu4": {"Vzz_1e21_V_per_m2": -17.2, "asymmetry": 0.37, "Vzz_axis": "at 87° to its shortest bond (to O)", "isotope": "63Cu", "quadrupole_coupling_size_MHz": 91.7, "highest_NQR_line_MHz": 46.9}, "Se1": {"Vzz_1e21_V_per_m2": -35.5, "asymmetry": 0.15}, "Se2": {"Vzz_1e21_V_per_m2": -36.2, "asymmetry": 0.19}, "Se3": {"Vzz_1e21_V_per_m2": -35.7, "asymmetry": 0.08}, "Se4": {"Vzz_1e21_V_per_m2": -35.7, "asymmetry": 0.08}, "Se5": {"Vzz_1e21_V_per_m2": -35.8, "asymmetry": 0.12}, "Se6": {"Vzz_1e21_V_per_m2": -35.5, "asymmetry": 0.15}, "O1": {"Vzz_1e21_V_per_m2": 13.1, "asymmetry": 0.71, "isotope": "17O", "quadrupole_coupling_size_MHz": 8.11, "highest_NQR_line_MHz": 2.25}, "O2": {"Vzz_1e21_V_per_m2": 13.3, "asymmetry": 0.38, "isotope": "17O", "quadrupole_coupling_size_MHz": 8.23, "highest_NQR_line_MHz": 2.4}, "O3": {"Vzz_1e21_V_per_m2": 14.2, "asymmetry": 0.46, "isotope": "17O", "quadrupole_coupling_size_MHz": 8.8, "highest_NQR_line_MHz": 2.54}, "O4": {"Vzz_1e21_V_per_m2": 13.7, "asymmetry": 0.15, "isotope": "17O", "quadrupole_coupling_size_MHz": 8.51, "highest_NQR_line_MHz": 2.54}, "O5": {"Vzz_1e21_V_per_m2": 12.6, "asymmetry": 0.35, "isotope": "17O", "quadrupole_coupling_size_MHz": 7.8, "highest_NQR_line_MHz": 2.29}, "O6": {"Vzz_1e21_V_per_m2": 13.1, "asymmetry": 0.3, "isotope": "17O", "quadrupole_coupling_size_MHz": 8.11, "highest_NQR_line_MHz": 2.39}, "O7": {"Vzz_1e21_V_per_m2": 13.8, "asymmetry": 0.38, "isotope": "17O", "quadrupole_coupling_size_MHz": 8.54, "highest_NQR_line_MHz": 2.5}, "O8": {"Vzz_1e21_V_per_m2": 13.3, "asymmetry": 0.51, "isotope": "17O", "quadrupole_coupling_size_MHz": 8.24, "highest_NQR_line_MHz": 2.36}, "O9": {"Vzz_1e21_V_per_m2": 13.8, "asymmetry": 0.45, "isotope": "17O", "quadrupole_coupling_size_MHz": 8.53, "highest_NQR_line_MHz": 2.47}, "O10": {"Vzz_1e21_V_per_m2": 13.7, "asymmetry": 0.58, "isotope": "17O", "quadrupole_coupling_size_MHz": 8.51, "highest_NQR_line_MHz": 2.41}, "O11": {"Vzz_1e21_V_per_m2": 12.5, "asymmetry": 0.41, "isotope": "17O", "quadrupole_coupling_size_MHz": 7.73, "highest_NQR_line_MHz": 2.25}, "O12": {"Vzz_1e21_V_per_m2": 13.6, "asymmetry": 0.35, "isotope": "17O", "quadrupole_coupling_size_MHz": 8.4, "highest_NQR_line_MHz": 2.46}, "O13": {"Vzz_1e21_V_per_m2": 13.1, "asymmetry": 0.53, "isotope": "17O", "quadrupole_coupling_size_MHz": 8.13, "highest_NQR_line_MHz": 2.32}, "O14": {"Vzz_1e21_V_per_m2": 12.2, "asymmetry": 0.48, "isotope": "17O", "quadrupole_coupling_size_MHz": 7.53, "highest_NQR_line_MHz": 2.17}, "O15": {"Vzz_1e21_V_per_m2": 13.4, "asymmetry": 0.49, "isotope": "17O", "quadrupole_coupling_size_MHz": 8.28, "highest_NQR_line_MHz": 2.38}, "O16": {"Vzz_1e21_V_per_m2": 14.1, "asymmetry": 0.24, "isotope": "17O", "quadrupole_coupling_size_MHz": 8.74, "highest_NQR_line_MHz": 2.59}, "O17": {"Vzz_1e21_V_per_m2": 13.0, "asymmetry": 0.74, "isotope": "17O", "quadrupole_coupling_size_MHz": 8.08, "highest_NQR_line_MHz": 2.23}, "O18": {"Vzz_1e21_V_per_m2": 13.5, "asymmetry": 0.18, "isotope": "17O", "quadrupole_coupling_size_MHz": 8.33, "highest_NQR_line_MHz": 2.48}}}, "structure": {"cell": {"a": 7.824, "b": 9.196, "c": 12.587, "alpha": 82.4, "beta": 73, "gamma": 89.76}, "sites": [["Pb", "2i", 0.0549, 0.1414, 0.3424], ["Pb", "2i", 0.1232, 0.6562, 0.348], ["Cu", "2i", 0.166, 0.2413, 0.0116], ["Cu", "2i", 0.2261, 0.8331, 0.9621], ["Cu", "2i", 0.3771, 0.8318, 0.6985], ["Cu", "2i", 0.4423, 0.437, 0.7045], ["Se", "2i", 0.084, 0.5498, 0.8291], ["Se", "2i", 0.126, 0.1069, 0.8027], ["Se", "2i", 0.323, 0.3716, 0.4945], ["Se", "2i", 0.3617, 0.9051, 0.4472], ["Se", "2i", 0.4332, 0.8795, 0.1299], ["Se", "2i", 0.4456, 0.3702, 0.1288], ["O", "2i", 0.0143, 0.1644, 0.9292], ["O", "2i", 0.0397, 0.8977, 0.2583], ["O", "2i", 0.0456, 0.6425, 0.941], ["O", "2i", 0.1204, 0.3456, 0.4756], ["O", "2i", 0.1349, 0.9218, 0.838], ["O", "2i", 0.1512, 0.8577, 0.4481], ["O", "2i", 0.1815, 0.6822, 0.7165], ["O", "2i", 0.2474, 0.281, 0.1395], ["O", "2i", 0.2581, 0.3812, 0.6352], ["O", "2i", 0.2644, 0.4534, 0.8462], ["O", "2i", 0.2984, 0.9516, 0.5826], ["O", "2i", 0.3456, 0.1039, 0.9493], ["O", "2i", 0.3451, 0.7531, 0.07], ["O", "2i", 0.3677, 0.5564, 0.4392], ["O", "2i", 0.3811, 0.0743, 0.3683], ["O", "2i", 0.386, 0.4318, 0.2546], ["O", "2i", 0.4291, 0.7775, 0.84], ["O", "2i", 0.4379, 0.7728, 0.2498]], "relaxed_in": "r²SCAN+U (U = 3 eV on Cu)", "starting_structure": "a calculated one from the Materials Project"}, "ground_state": {"method": "r²SCAN+U", "program": "dft", "energy_above_hull_meV_per_atom": 0, "magnetic_order": "antiferromagnetic"}, "notes_on_the_results": {"notes": ["By Löwdin's projections, Cu2's d orbitals hold 9.25 electrons, and dxy + dx²−y² − (dxz + dyz)/2 − dz² is −0.67, with z along the axis of Vzz; Cu3's d orbitals hold 9.27 electrons, and dxy + dx²−y² − (dxz + dyz)/2 − dz² is −0.64, with z along the axis of Vzz; Cu4's d orbitals hold 9.26 electrons, and dxy + dx²−y² − (dxz + dyz)/2 − dz² is −0.65, with z along the axis of Vzz. These counts move charge from anions to cations, so they compare only between sites with like neighbours, and to about 0.03 electron. A positive imbalance makes Vzz more positive, but uneven p orbitals, which aren't counted, often outweigh it.", "The remaining notes are on the crystal's structure and ground state.", "The electrons with a U may settle in several states, and this is the lowest that a search found in this cell."]}, "run_times": {"this_property": ["r²SCAN+U single point with electric field gradients (60 atoms, 48 k-points, spin-polarised): 6.6 min on 16 vCPUs (AMD EPYC).", "r²SCAN+U single point (60 atoms, 48 k-points, spin-polarised): 27 min on 16 vCPUs (Intel Xeon).", "Together these used 8.8 vCPU-hours."]}}